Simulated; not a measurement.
{"subject": "Diffusion of one W adatom on Cu(111) under 1.5% of biaxial tension", "series": ["Adatoms on Cu(111) under 1.5% of biaxial tension, in which the adatom changes", "W adatoms on Cu(111), under strain, in which the biaxial strain changes"], "substrate": "The cell has Cu₆₄ and one adatom, in 10.22 × 10.22 Å at 60°, and is 21.7 Å high. It was cut from the fcc crystal (a = 3.561 Å in r²SCAN+rVV10), with close-packed rows along x, and its lowest 32 atoms are held. The clean slab was relaxed in each semilocal method, also from one random shake, which found nothing lower by over 0.02 eV. No other reconstruction was tried, whatever the real face does.", "method": {"r²SCAN+rVV10": "Plane-wave PAW in the DFT code, with a cutoff of 450 eV (the middle of a smooth one), 3 × 3 k-points centred on Γ, Gaussian smearing of 0.15 eV extrapolated to zero, and a dipole correction. Spin is collinear, with a free moment. Each site and saddle is converged to 0.03 eV/Å on DFT's own forces, and each saddle's DFT curvature along its path is negative or nearly zero, unless a doubt says otherwise. Forces had an SCF tolerance of 1e-6 eV an atom, which is looser than the default. Each energy had the default, and the program's search for lower electronic states.", "PBEsol": "Converged in the same way at its own lattice constant (+0.1%), with a cutoff of 420 eV. Its points began at r²SCAN+rVV10's, and it had no search of its own for other sites or paths.", "RPBE": "Converged in the same way at its own lattice constant (+3.2%), with a cutoff of 420 eV. Its points began at r²SCAN+rVV10's, and it had no search of its own for other sites or paths.", "search": "The learned potential PET-MAD-S v1.6.0 and then PET-OMat-S v1.0.0, corrected to this case's 20 r²SCAN+rVV10 points, proposed the structures. From 6 unlike places it found 2 sites and traced 1 path between sites, and 6 exchanges with one surface atom, of which DFT followed the lowest if it came within about 0.6 eV of the hops. Every energy here is DFT's, but which sites a saddle joins, and the stability of each point in other directions, rest on that corrected potential. An exchange that DFT didn't follow can still end far below the adatom's lowest site.", "left_out": "The energies have no zero-point or thermal part, and no spin–orbit coupling. The cell is neutral, and the surface has no defects but those named."}, "known_errors": ["No measurement on a strained, capped, alloyed or partly covered metal was compared. Against 87 measured barriers on flat faces, mostly of metals, r²SCAN+rVV10's median error is 26% (0.08 eV), more often too high than too low, which misses our mark of 20%. Between cases that share an adatom or a substrate and differ by over 0.1 eV, it has the right order in 169 of 186 pairs, with a mean error of 47% of the mean difference. The measurements have errors too, and those of different laboratories sometimes differ severalfold. On the 67 that all three have, the median errors are 25% in r²SCAN+rVV10, 26% in PBEsol and 19% in RPBE.", "Against 26 measured adsorption energies of metal atoms, nearly all on metals, r²SCAN+rVV10's median error is 26% (0.53 eV; always guessing the measured median gives 15%), and it binds too strongly in 21. That misses our mark of 10%.", "A harder search from other starts, begun on another potential, was made for 24 random cases of this sort. It changed none of 31 barriers by over 0.03 eV, and 2 more had a value in only one of the searches. Rearranged structures are only met by chance, and it met one over 0.1 eV below the usual search's lowest in 1 of those cases. In one its lowest site was 1.6 eV (20%) higher.", "In 15 random cases on flat metals, two more layers with a finer k-mesh and more vacuum changed barriers by a mean of 0.01 eV (2% of their mean size) and at most 0.03 eV, and adsorption energies by a mean of 0.04 eV (1% or less of their mean size) and at most 0.14 eV. In 1 case the larger cell gave no barrier. In one more the two cells' lowest sites were unlike structures, 2.8 eV apart.", "In 11 random cases on flat metals, a wider cell changed barriers by a mean of 0.01 eV (3% of their mean size) and at most 0.07 eV, and adsorption energies by a mean of 0.04 eV (1% of their mean size) and at most 0.11 eV. In one more the two cells' lowest sites were unlike structures, 1.1 eV apart."], "meanings": "An adsorption energy is from the clean slab and the free atom, and is negative where the atom binds. A barrier for hopping is the highest saddle on the lowest route that was found from the adatom's lowest site to a copy of it, less that site's energy. A structure counts as rearranged, and not as a site, if an atom of the slab has left its place, or if the adatom lies over 2 Å below where it would touch the slab from above (by covalent radii).", "energies_eV": {"barrier for hopping, in the easiest direction": {"r²SCAN+rVV10": 0.021, "PBEsol": 0.01, "RPBE": 0.015}, "adsorption energy": {"r²SCAN+rVV10": -3.171, "PBEsol": -3.621, "RPBE": -2.624}}, "agreement_between_methods": ["The barrier for hopping spans 0.011 eV among these 3 methods, or 72% of their mean size.", "The adsorption energy spans 0.997 eV among these 3 methods, or 32% of their mean size.", "They agree on the sign of each energy that more than one of them gives."], "rates_per_second": {"about": "At 25, 100, 250 and 400 °C, for crossing one copy of that saddle from the site that its barrier counts from, by transition-state theory with no tunnelling or recrossing. Every method takes r²SCAN+rVV10's prefactors, which treat the adatom alone, on a held slab, as a quantum harmonic oscillator. The prefactors haven't been checked against measurements, and an error of 0.1 eV in a barrier changes a rate 49-fold at 25 °C and 5.6-fold at 400 °C.", "hopping, in the easiest direction": {"prefactor": "1.4e12, 1.4e12, 1.4e12, 1.4e12 (from vibrations of 1.6, 1.6 and 3.4 THz at the site, and 1.9 and 3.4 THz across the saddle)", "note": "The barrier is under 3 kT from 25 °C in r²SCAN+rVV10, PBEsol and RPBE. The motion is then no longer by separate hops, and the rate is only a scale.", "r²SCAN+rVV10": "6.2e11, 7.2e11, 8.7e11, 9.7e11", "PBEsol": "9.4e11, 1.0e12, 1.1e12, 1.2e12", "RPBE": "7.8e11, 8.7e11, 1.0e12, 1.1e12", "fastest_over_slowest": "1.5, 1.4, 1.3, 1.2"}}, "routes_in_r²SCAN+rVV10": {"barrier for hopping, in the easiest direction": "Routes of this height span the whole plane. On the corrected potential one of them has 2 moves, of 1.5 and 1.5 Å, and advances by (-1.3, 2.2) Å."}, "sites_and_saddles_in_r²SCAN+rVV10": {"lowest site": {"place": "an fcc hollow (above no atom of the second layer)", "nearest_neighbours_A": "3 Cu at 2.49", "height_over_the_clean_slab's_outermost_atom_A": 1.94, "most_displaced_atom_of_the_slab": "Cu, by 0.07 Å", "adatom's_Bader_charge_e": 0.26, "adatom's_Hirshfeld_moment_muB": 3.75, "cell's_moment_muB": 4.59, "change_in_the_work_function_eV": -0.59, "atoms_around_the_adatom_A": "W 0.00 0.00 0.00; Cu -1.33 -0.77 -1.96; Cu 0.01 1.54 -1.96; Cu 1.34 -0.76 -1.96; Cu -2.53 1.46 -1.88; Cu 0.01 -2.92 -1.88; Cu 2.54 1.47 -1.89"}, "saddle of the hop": {"energy_over_the_lowest_site_eV": 0.021, "place": "0.2 Å from an hcp hollow (above an atom of the second layer)", "nearest_neighbours_A": "2 Cu at 2.46, 1 Cu at 2.56", "height_over_the_clean_slab's_outermost_atom_A": 1.92, "most_displaced_atom_of_the_slab": "Cu, by 0.11 Å", "adatom's_Bader_charge_e": 0.26, "adatom's_Hirshfeld_moment_muB": 3.72, "cell's_moment_muB": 4.57, "change_in_the_work_function_eV": -0.57, "adatom's_rough_share_of_the_motion_along_the_path": 0.75, "atoms_around_the_adatom_A": "W 0.00 0.00 0.00; Cu -1.37 0.53 -1.97; Cu 1.38 0.52 -1.97; Cu 0.01 -1.73 -1.88; Cu 0.01 2.65 -1.85; Cu -2.54 -1.71 -1.89; Cu 2.56 -1.71 -1.89; Cu 0.01 -0.24 -3.94"}}, "clean_surface": {"work_function_eV": {"r²SCAN+rVV10": 4.88, "PBEsol": 4.89, "RPBE": 4.53}, "top_layer's_d_band_centre_from_the_Fermi_level_eV": {"r²SCAN+rVV10": {"Cu": -2.57}}}, "free_atom": {"moment_muB": {"r²SCAN+rVV10": 6.0, "PBEsol": 6.0, "RPBE": 6.0}, "note": "Each is that method's lowest state, while the real atom has 4 unpaired electrons (by ASE's table)."}, "run_times": ["r²SCAN+rVV10 relaxation of a bulk metal in the DFT code (1 atoms): 8 s on 8 vCPUs (AMD EPYC).", "r²SCAN+rVV10 relaxation of a clean slab (64 atoms): 277 s on 16 vCPUs (AMD EPYC).", "search for sites and paths on the learned potential PET-MAD-S v1.6.0 (65 atoms): 147 s on 8 vCPUs (AMD EPYC).", "r²SCAN+rVV10 single points that steer the search in the DFT code, 5 runs (65 atoms): 134 to 440 s each on 16 vCPUs (AMD EPYC, Intel Xeon, Intel Xeon Platinum 8175M).", "search for sites and paths on the learned potential PET-OMat-S v1.0.0, corrected to the DFT points so far, 4 runs (65 atoms): 53 to 324 s each on 8 vCPUs (AMD EPYC, Intel Xeon).", "r²SCAN+rVV10 points that settle a minimum, and its search for lower states, in the DFT code, 3 runs (65 atoms): 289 to 1,008 s each on 16 vCPUs (AMD EPYC, Intel Xeon).", "r²SCAN+rVV10 points that settle a saddle, and its search for lower states, in the DFT code, 2 runs (65 atoms): 626 to 640 s each on 16 vCPUs (Intel Xeon, Intel Xeon 6975P-C).", "r²SCAN+rVV10 single point of a clean slab, with the search for lower states, in the DFT code (64 atoms): 398 s on 16 vCPUs (AMD EPYC).", "r²SCAN+rVV10 states of a free atom in the DFT code (1 atoms): 31 s on 8 vCPUs (AMD EPYC).", "r²SCAN+rVV10 single points for the adatom's vibrations in the DFT code, 2 runs (65 atoms): 457 to 472 s each on 16 vCPUs (Intel Xeon, Intel Xeon 6975P-C).", "PBEsol relaxation of a bulk metal in the DFT code (1 atoms): 7 s on 8 vCPUs (AMD EPYC).", "PBEsol relaxation of a clean slab, 2 runs (64 atoms): 25 to 278 s each on 16 vCPUs (AMD EPYC).", "PBEsol single point of a clean slab, with the search for lower states, in the DFT code (64 atoms): 299 s on 16 vCPUs (AMD EPYC).", "PBEsol states of a free atom in the DFT code (1 atoms): 13 s on 8 vCPUs (AMD EPYC).", "PBEsol points that settle a saddle, and its search for lower states, in the DFT code (65 atoms): 664 s on 16 vCPUs (AMD EPYC 9755).", "PBEsol points that settle a minimum, and its search for lower states, in the DFT code, 2 runs (65 atoms): 145 to 219 s each on 16 vCPUs (AMD EPYC).", "RPBE relaxation of a bulk metal in the DFT code (1 atoms): 6 s on 8 vCPUs (AMD EPYC).", "RPBE relaxation of a clean slab, 2 runs (64 atoms): 23 to 258 s each on 16 vCPUs (AMD EPYC).", "RPBE single point of a clean slab, with the search for lower states, in the DFT code (64 atoms): 257 s on 16 vCPUs (AMD EPYC).", "RPBE states of a free atom in the DFT code (1 atoms): 13 s on 8 vCPUs (AMD EPYC).", "RPBE points that settle a saddle, and its search for lower states, in the DFT code (65 atoms): 460 s on 16 vCPUs (Intel Xeon).", "RPBE points that settle a minimum, and its search for lower states, in the DFT code, 2 runs (65 atoms): 342 to 360 s each on 16 vCPUs (AMD EPYC 9755, Intel Xeon)."]}